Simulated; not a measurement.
{"formula": "SrGeO3", "space_group": "C2/c", "property": "Bader charges", "method": {"name": "r²SCAN, with Bader's analysis of the density", "program": "our DFT code", "known_error": "In our tests on over 100 crystals, our DFT code's and VASP's mean charges of an element differed by 0.01 e in the median, and by about 0.3 e at most, in perchlorates, where our DFT code's match a calculation with all the electrons."}, "notes": ["A Bader charge is not an oxidation state: in a salt it's usually smaller, and in an alloy it also counts how the atoms share the space.", "Our own script averages the atoms' charges, and gives any maximum of the density on a bond between two like atoms of a non-metal or metalloid to those atoms.", "The remaining notes are on the crystal's structure and ground state.", "A crystal with this formula and space group has been made, but this one began from another, predicted structure, and needn't have the same arrangement of atoms.", "The gap in r²SCAN is typically 20 to 30% too narrow, by our tests."], "caution": "The crystal's structure or ground state is in some doubt; see the notes after the results.", "values": {"mean_charges_e": {"Sr": 1.66, "Ge": 2.43, "O": -1.36}, "mean_basin_volumes_Å3": {"Sr": 16.9, "Ge": 8.4, "O": 16.7}}, "structure": {"cell": {"a": 10.736, "b": 10.325, "c": 5.53, "beta": 100.53}, "sites": [["Sr", "4e", 0, 0.1006, 0.25], ["Sr", "4e", 0, 0.6793, 0.25], ["Ge", "8f", 0.2153, 0.4084, 0.2611], ["O", "8f", 0.122, 0.1009, 0.6764], ["O", "8f", 0.1314, 0.2732, 0.1574], ["O", "8f", 0.1552, 0.4699, 0.5265]], "relaxed_in": "r²SCAN", "starting_structure": "a calculated one from the Alexandria database"}, "ground_state": {"method": "r²SCAN", "program": "our DFT code", "energy_above_hull_meV_per_atom": 49, "magnetic_order": "none"}, "notes_on_the_results": {"notes": ["The remaining notes are on the crystal's structure and ground state.", "The crystal lies 49 meV per atom above another structure of this formula, a measured one (COD 1530475) in space group P-1."]}, "run_times": {"this_property": ["Our DFT code, r²SCAN single point with Bader charges (20 atoms, 144 k-points): 15 s on 16 vCPUs (AMD EPYC)."]}}